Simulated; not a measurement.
{"formula": "Tl2ScP2S7", "space_group": "C2", "property": "relaxed structure and formation energy", "method": {"name": "r²SCAN+rVV10", "program": "our DFT code"}, "notes": ["A learned potential took the relaxation's first steps, and DFT finished it. No distortion of lower symmetry was looked for, except any that an order of spins or orbitals brings, so the crystal may be unstable against one.", "The values with spin–orbit coupling rest on a further run, with no atom moved. All the others leave it out. In our tests on six compounds, our DFT code and VASP differed by 0.01 eV per atom on average in the coupling's effect on the formation energy.", "The hull is built from a list of measured and predicted phases of these elements, in the same method. Most of those were relaxed by a learned potential and then loosely by DFT, which in a few left the potential's cell as it was.", "In our tests the cohesive energies of 22 transition metals missed by 0.4 eV per atom on average, and a compound carries its elements' errors in proportion.", "Without spin–orbit coupling, which lowers free atoms of Tl, Pb, Bi and Po, the cohesive energy is too high.", "A label such as Tl1 counts that element's sites, in the structure's order.", "Our list of phases has no other structure of this formula, so none was compared.", "The gap in r²SCAN+rVV10 is typically 20 to 30% too narrow, by our tests."], "values": {"formation_energy_eV_per_atom": -0.816, "energy_above_hull_meV_per_atom": 0, "cohesive_energy_eV_per_atom": 3.94, "band_gap_eV": 2.15, "gap_is_direct": true, "least_direct_gap_eV": 2.15, "density_g_per_cm3": 4.26, "volume_Å3_per_atom": 24.05, "magnetic_order": "none", "formation_energy_with_spin_orbit_eV_per_atom": -0.788, "band_gap_with_spin_orbit_eV": 2.11, "least_direct_gap_with_spin_orbit_eV": 2.11, "dimensions_of_bonding": 3, "is_polar": true, "nearest_neighbours_Å": {"P–S": 1.99, "Sc–S": 2.62, "Tl–S": 3.03}, "neighbours": {"Tl1": "9 S at 3.24 to 3.80 Å [1 more S at 3.95 Å]", "Tl2": "7 S at 3.03 to 3.51 Å [2 more S at 3.97 Å]", "Sc": "7 S at 2.62 to 2.97 Å", "P1": "3 S (1 at 1.99 and 2 at 2.03 Å) and 1 P at 2.22 Å", "P2": "4 S (3 at 2.04 and 1 at 2.05 Å)", "S1": "1 P at 1.99 Å and 3 Tl (1 at 3.03, 1 at 3.25 and 1 at 3.35 Å)", "S2, S3 and S5": "1 P at 2.03 to 2.04 Å, 1 Sc at 2.62 to 2.74 Å (P–S–Sc 87 to 111°) and 2 Tl at 3.24 to 3.55 Å", "S4": "1 P at 2.04 Å, 1 Sc at 2.69 Å (P–S–Sc 97°) and 3 Tl (1 at 3.18, 1 at 3.27 and 1 at 3.80 Å)", "S6": "1 P at 2.05 Å, 2 Sc at 2.66 and 2.97 Å and 1 Tl at 3.21 Å", "S7": "1 P at 2.04 Å, 1 Sc at 2.65 Å (P–S–Sc 89°) and 3 Tl (1 at 3.47, 1 at 3.49 and 1 at 3.51 Å)"}, "shortest_distances_of_other_pairs_Å": {"Sc–P": 3.26, "Tl–P": 3.63}, "lowest_mixture_of_other_formulas": [{"formula": "Tl3Sc2P3S12", "space_group": "P2_1/c", "share_of_atoms": 0.556, "formation_energy_eV_per_atom": -0.876, "structure_is_by_analogy": true}, {"formula": "TlScP2S6", "space_group": "Fdd2", "share_of_atoms": 0.278, "formation_energy_eV_per_atom": -0.834, "structure_is_by_analogy": true}, {"formula": "Tl4P2S6", "space_group": "Pbca", "share_of_atoms": 0.167, "formation_energy_eV_per_atom": -0.497, "structure_is_from": "the Materials Project"}], "energy_above_that_mixture_meV_per_atom": -14}, "structure": {"cell": {"a": 20.659, "b": 6.536, "c": 9.1, "beta": 110.01}, "sites": [["Tl", "4c", 0.0123, 0, 0.2608], ["Tl", "4c", 0.1877, 0.4974, 0.3202], ["Sc", "4c", 0.1626, 0.5213, 0.8432], ["P", "4c", 0.0519, 0.4989, 0.4885], ["P", "4c", 0.1682, 0.9867, 0.0497], ["S", "4c", 0.0339, 0.4928, 0.2592], ["S", "4c", 0.1003, 0.7539, 0.6016], ["S", "4c", 0.1038, 0.2576, 0.614], ["S", "4c", 0.1034, 0.7415, 0.0124], ["S", "4c", 0.1099, 0.2464, 0.9993], ["S", "4c", 0.2265, 0.9337, 0.9108], ["S", "4c", 0.2364, 0.9937, 0.2727]], "relaxed_in": "r²SCAN+rVV10", "before_relaxation": {"source": "a guess, made by putting other elements into another crystal's structure, and relaxing or resizing it with learned potentials", "space_group": "C2", "cell": {"a": 21.526, "b": 6.563, "c": 9.353, "beta": 111.57}, "sites": [["Tl", "4c", 0.0042, 0, 0.2624], ["Tl", "4c", 0.1821, 0.479, 0.3152], ["Sc", "4c", 0.1642, 0.516, 0.8434], ["P", "4c", 0.0513, 0.5, 0.4934], ["P", "4c", 0.172, 0.9777, 0.0485], ["S", "4c", 0.0349, 0.4942, 0.2689], ["S", "4c", 0.0997, 0.7516, 0.6067], ["S", "4c", 0.1021, 0.259, 0.6167], ["S", "4c", 0.1088, 0.7341, 0.0106], ["S", "4c", 0.1157, 0.2383, 0.9985], ["S", "4c", 0.2259, 0.9295, 0.9115], ["S", "4c", 0.2395, 0.9841, 0.2682]]}}, "notes_on_the_results": {"notes": ["Through its 9 S, Tl1 shares a face with 1 Tl, edges with 2 Tl, 2 Sc and 3 P, and corners with 5 Tl, 3 Sc and 3 P. Through its 7 S, Tl2 shares a face with 1 Sc, edges with 3 Tl, 1 Sc and 2 P, and corners with 5 Tl, 2 Sc and 3 P. Through its 7 S, Sc shares a face with 1 Tl, edges with 3 Tl and 3 P, and corners with 5 Tl, 2 Sc and 1 P. Through its 3 S, P1 shares edges with 2 Tl and 1 Sc, and corners with 3 Tl. Through its 4 S, P2 shares edges with 3 Tl and 2 Sc, and corners with 3 Tl and 1 Sc.", "The formation energy is relative to hcp Tl, hcp Sc (ferromagnetic in r²SCAN+rVV10, unlike the real metal; the moments lower that metal by about 40 meV per Sc atom), black P (measured enthalpies usually start from red P or else from white P, which lies higher) and orthorhombic S₈.", "No moments survive from a start with parallel spins.", "The band gap is direct, at a point near k = (0.41, 0, −0.42). Here k is in the reciprocal axes of the conventional cell."], "on_the_method": {"known_error": "On compounds with a large volume per atom in our tests, it missed measured formation enthalpies by 0.06 eV per atom and volumes by 1.7% on average. Its competing phases and elements may have used any of our builds. Put on one zero, their energies agreed within 0.13 meV per atom in nine of ten, but about one magnetic run in fifty ended in another state."}}, "run_times": {"relaxation_and_ground_state": ["The learned potential PET-MAD, first guess at the structure, which DFT may not use (24 atoms): 19 s on 4 vCPUs (AMD EPYC).", "Our DFT code, r²SCAN+rVV10 single point (24 atoms, 16 k-points, spin-polarised): 12 s on 16 vCPUs (Intel Xeon).", "Our DFT code, r²SCAN+rVV10 single point (24 atoms, 15 k-points): 18 s on 4 vCPUs (Intel Xeon).", "Our DFT code, r²SCAN+rVV10 relaxation, 2 runs (24 atoms): 22 s (16 k-points, 9 steps) and 22 s (64 k-points, 2 steps) on 16 vCPUs (Intel Xeon).", "Our DFT code, r²SCAN+rVV10 single point with band energies, 4 runs (24 atoms, 16 k-points): from 12 s (bands at 10 k-points) to 23 s (bands at 36 k-points) on 16 vCPUs (Intel Xeon), summing to 74 s.", "Our DFT code, r²SCAN+rVV10+SOC single point with band energies (24 atoms, 15 k-points, bands at 15 k-points): 36 s on 16 vCPUs (Intel Xeon).", "Together these used 47 vCPU-minutes."]}}